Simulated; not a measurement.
{"formula": "InSb4Te7", "space_group": "P-3m1", "property": "Bader charges", "method": {"name": "r²SCAN+rVV10, with Bader's analysis of the density", "program": "our DFT code", "known_error": "In our tests on over 100 crystals, our DFT code's and VASP's mean charges of an element differed by 0.01 e in the median, and by about 0.3 e at most, in perchlorates, where our DFT code's match a calculation with all the electrons."}, "notes": ["Sites are numbered by element in the order of the structure's list, and are given only where an element's atoms differ by 0.05 e or more.", "A Bader charge is not an oxidation state: in a salt it's usually smaller, and in an alloy it also counts how the atoms share the space.", "Our own script averages the atoms' charges, and gives any maximum of the density on a bond between two like atoms of a non-metal or metalloid to those atoms.", "Electrons between the atoms, as in an electride, count as an atom's unless the density has a maximum there.", "The values leave out spin–orbit coupling."], "structure": {"cell": {"a": 4.285, "c": 24.292}, "sites": [["In", "1a", 0, 0, 0], ["Sb", "2d", "1/3", "2/3", 0.1569], ["Sb", "2d", "1/3", "2/3", 0.4185], ["Te", "1b", 0, 0, 0.5], ["Te", "2c", 0, 0, 0.2271], ["Te", "2d", "1/3", "2/3", 0.6515], ["Te", "2d", "1/3", "2/3", 0.925]], "relaxed_in": "r²SCAN+rVV10", "starting_structure": "a calculated one from the Alexandria database"}, "values": {"mean_charges_e": {"In": 0.69, "Sb": 0.59, "Te": -0.43}, "charges_of_unlike_sites_e": {"Te1": -0.5, "Te2": -0.34, "Te3": -0.35, "Te4": -0.59}, "mean_basin_volumes_Å3": {"In": 22.3, "Sb": 25.9, "Te": 37.2}}, "ground_state": {"method": "r²SCAN+rVV10", "program": "our DFT code", "energy_above_hull_meV_per_atom": 19, "magnetic_order": "none"}, "run_times": {"this_property": ["Our DFT code, r²SCAN+rVV10 single point with Bader charges (12 atoms, 288 k-points): 18 s on 16 vCPUs (AMD EPYC)."]}}